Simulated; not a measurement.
{"material": "amorphous SiO₂/largely crystalline HfO₂ with an oxide layer of Dy, at 3.6×10¹⁴ cations/cm²", "family": "thinner and thicker dipole layers between amorphous silica and largely crystalline hafnia", "design": {"dopant": "Dy", "codopant": null, "share": 50, "cations": 4}, "added_cations_1e14_per_cm2": {"Dy": 3.63}, "method": "Learned potentials made this structure. NEP89 quenched the two films, and PET-MAD relaxed them, and then, with every mass set to 25 u, melted the middle of the stack at 5000 K, held it at 3200 K for 4.5 ps, cooled it to 1400 K in 9 ps and then to 100 K, and relaxed it. r²SCAN in our DFT code at 500 eV (PAW, Γ point, dipole correction) then relaxed it for up to 12 steps, towards 0.12 eV/Å. Atoms tagged 0 stayed where the potentials put them, and those tagged 2 moved as one body. The undoped stacks' and crystalline oxides' values were calculated beforehand in our DFT code, with the same PAW files. A threshold shift is the vacuum step of a blank, which is the same stack with a layer of HfO₂, less this stack's. The learned potential is poor for open 4f shells, so it melted Y in place of Dy, and only the DFT relaxation tells the two apart. There Dy is trivalent, with its 4f electrons held in the core, so their levels are left out of the gap. The blank's layer has as many cations as this one. What HSE06 adds to the blank is taken from a blank with eight. No cell was tested for whether bonds still join the silica to the hafnia.", "check_against_measurements": "At this dose the method failed its check. With La, Al and Y, mean shifts from the blank were 0.165 V off, where predicting no shift gives 0.166, though the three came out in the measured order. From the stack with no layer, which wasn't the check's zero, they were 0.05 V off. The measured values were interpolated or scaled from other doses, and the other elements and quantities are unchecked at this one. Measured with Dy alone, in other stacks: about −0.25 V from a 1 nm cap, of which an unknown share reached the interface (Van Elshocht et al., Journal of Vacuum Science and Technology B 27, 209, 2009).", "limits": "There is no silicon channel, gate metal or fixed charge, and the layer was put at the interface by hand. The potentials have no explicit long-range electrostatics. PET-MAD's energies favour large dipoles more than r²SCAN's do, so it probably exaggerates differences between layers. The slab's free faces can set its gap. The melt's height is fixed by an assumed volume for each oxide, which the added thickness mostly repeats.", "note": "This is one small glass. Its step scatters from glass to glass by 0.6 to 1.2 V, depending on the layer, so only the mean of many is a prediction. A state's shares are as our DFT code divides it among the atoms, and another division would give other shares.", "caution": "Some of these results are doubtful; see the notes after them.", "zero_of_the_shifts": "The blank only adds HfO₂ to HfO₂, which should shift nothing, yet its vacuum step lies 0.21 ± 0.05 V from that of the stack with no layer, for an unknown cause. So the zero of these shifts is unsure by about that much, and those from the blank were mostly more negative than the measured ones. This layer's mean shift is negative from the blank and positive from the stack with no layer, so the calculation doesn't show which way it moves a threshold.", "threshold_shift_of_all_cells_V": {"mean": -0.096, "standard_error": 0.072, "cells": 127, "mean_from_the_stack_with_no_layer": 0.116}, "r2SCAN": {"vacuum_step_hafnia_less_silica_eV": -1.292, "slab_gap_eV": 4.505, "highest_filled_state_shares": {"Si": 0.0, "O": 0.95, "Hf": 0.05, "Dy": 0.0}, "lowest_empty_state_shares": {"Si": 0.0, "O": 0.41, "Hf": 0.59, "Dy": 0.01}, "threshold_shift_V": -0.046, "largest_force_left_eV_per_angstrom": 0.07, "dopants": {"Dy": {"effective_coordination_number": 5.09, "oxygen_bond_angstrom": 2.25, "share_of_its_oxygens_on_Si": 0.53, "share_of_its_oxygens_on_Hf": 0.58}}, "Si_O_Si_bridges": 41, "oxygens_on_one_Si": 14, "O_O_bonds": 0}, "structure_from_the_learned_potentials": {"cell_angstrom": [10.5, 10.5, 28.0], "elements": "Si O O O O Si Si O O O Si O Si O O Si Si O Si Si O O O O O O O Si O O Si O O O O O O O Si O Si Si O O Si O Si O O O O Si O O O O Si O O O Si O O Si O O Si O O Si Si Si O O O O Hf O O Hf Hf O O O O O Hf O O O O O Hf O O O Hf O O O O O O Hf O O Hf Hf Hf O O O O O Hf O O Hf Hf Hf O O Hf O O Hf O O O O Hf Hf O O Hf O Hf O Hf Hf O Hf Hf O O Dy O O O Dy Dy O Dy O", "tags": "1111101001001000110101010100110100111100100110101001001000011110010110111121112112111211121211222122111121221212211111122222212121221122221222221111111111", "positions_angstrom": [[9.063, 4.696, 13.094], [5.83, 6.68, 11.428], [7.477, 8.843, 15.294], [9.932, 3.502, 9.767], [9.696, 5.633, 14.21], [1.683, 9.349, 5.922], [9.206, 6.808, 9.592], [3.358, 4.165, 8.518], [4.925, 0.256, 5.679], [8.186, 7.69, 10.496], [9.61, 0.079, 6.106], [5.833, 0.377, 8.146], [3.212, 1.8, 11.352], [0.012, 7.313, 8.798], [5.95, 8.423, 5.35], [5.747, 9.278, 8.416], [8.854, 2.284, 9.95], [1.562, 1.799, 11.462], [7.364, 8.308, 6.194], [7.571, 2.151, 12.791], [2.105, 6.207, 7.765], [10.332, 4.05, 12.263], [8.967, 1.576, 5.928], [0.404, 3.012, 15.576], [4.511, 8.769, 7.471], [5.344, 8.737, 9.895], [7.072, 8.589, 7.777], [4.584, 9.181, 5.876], [9.691, 0.993, 10.487], [0.628, 9.949, 12.309], [1.116, 0.447, 8.227], [3.753, 0.432, 11.972], [8.209, 4.13, 6.618], [3.106, 8.949, 5.199], [5.031, 8.294, 14.019], [3.422, 1.961, 14.335], [7.767, 2.528, 11.168], [7.977, 5.544, 12.202], [8.014, 2.541, 6.85], [8.266, 6.064, 8.518], [6.587, 7.933, 14.314], [0.682, 6.831, 7.393], [0.907, 7.991, 6.315], [9.899, 5.081, 16.872], [7.417, 6.977, 11.746], [1.533, 2.036, 8.212], [10.049, 3.467, 16.876], [8.243, 2.182, 8.422], [1.686, 4.933, 10.268], [2.145, 10.183, 7.234], [6.48, 2.259, 6.442], [0.639, 0.489, 11.062], [10.131, 0.107, 7.664], [10.202, 5.732, 6.737], [8.36, 0.834, 13.2], [7.892, 6.78, 6.025], [8.597, 5.654, 6.969], [3.987, 2.076, 7.252], [8.492, 9.428, 5.786], [9.93, 5.939, 10.708], [4.583, 2.764, 13.557], [3.865, 6.453, 9.628], [8.119, 3.478, 13.675], [5.31, 1.259, 6.883], [0.48, 10.253, 5.228], [3.621, 1.916, 9.802], [3.064, 2.584, 8.45], [1.308, 10.334, 9.717], [3.57, 7.729, 11.833], [2.675, 5.5, 9.085], [4.6, 7.481, 10.627], [0.185, 4.531, 10.753], [0.208, 8.046, 15.398], [2.237, 8.462, 17.767], [2.004, 9.445, 20.988], [5.37, 0.486, 17.063], [5.356, 1.745, 18.615], [3.065, 9.98, 15.299], [9.003, 9.445, 20.986], [3.727, 9.734, 17.15], [8.92, 6.302, 18.493], [3.754, 9.119, 22.8], [10.37, 7.709, 18.07], [7.201, 0.726, 19.025], [0.34, 0.365, 19.202], [2.0, 1.473, 20.786], [1.831, 1.524, 15.441], [0.228, 5.501, 19.253], [3.737, 5.77, 19.074], [5.503, 4.194, 20.986], [9.147, 10.297, 17.336], [9.004, 4.197, 20.99], [1.734, 6.726, 18.669], [2.659, 2.708, 16.908], [3.753, 1.426, 22.74], [0.252, 6.678, 22.751], [3.755, 0.058, 21.27], [7.489, 7.861, 18.698], [7.254, 6.677, 22.746], [2.005, 4.197, 20.985], [1.845, 0.43, 17.211], [3.727, 0.377, 19.036], [5.109, 8.34, 17.615], [9.142, 1.357, 18.613], [0.256, 3.867, 22.799], [7.228, 5.303, 19.256], [5.503, 7.973, 22.376], [0.252, 0.06, 21.271], [6.455, 4.747, 15.901], [7.252, 3.867, 22.801], [8.601, 2.74, 17.147], [0.253, 9.121, 22.799], [9.001, 1.473, 20.789], [7.47, 6.007, 16.962], [3.678, 4.318, 17.549], [0.324, 0.15, 15.187], [3.709, 2.986, 19.125], [0.429, 9.373, 16.942], [5.833, 6.652, 18.509], [9.003, 7.973, 22.377], [9.005, 6.724, 20.792], [3.755, 6.677, 22.748], [5.503, 2.722, 22.376], [5.501, 1.472, 20.79], [0.253, 1.427, 22.742], [2.015, 1.757, 18.734], [7.252, 9.118, 22.8], [4.952, 5.717, 16.75], [5.501, 6.72, 20.792], [0.266, 2.794, 18.259], [9.004, 2.722, 22.375], [2.002, 7.974, 22.38], [6.001, 2.027, 13.229], [4.952, 4.144, 14.357], [0.254, 5.312, 21.277], [5.504, 9.444, 20.984], [3.754, 5.311, 21.275], [7.254, 1.426, 22.747], [0.728, 6.133, 15.382], [7.254, 5.309, 21.274], [2.002, 6.724, 20.795], [2.004, 2.722, 22.372], [7.255, 0.06, 21.273], [3.753, 3.868, 22.8], [5.587, 3.331, 17.281], [4.284, 6.171, 13.494], [6.425, 6.301, 14.493], [2.317, 6.268, 14.251], [3.858, 3.121, 12.118], [9.441, 9.665, 13.85], [7.065, 9.514, 17.353], [2.047, 5.58, 17.033], [3.112, 9.409, 13.209], [7.552, 8.084, 12.939]]}, "structure_after_r2SCAN": {"cell_angstrom": [10.5, 10.5, 28.0], "elements": "Si O O O O Si Si O O O Si O Si O O Si Si O Si Si O O O O O O O Si O O Si O O O O O O O Si O Si Si O O Si O Si O O O O Si O O O O Si O O O Si O O Si O O Si O O Si Si Si O O O O Hf O O Hf Hf O O O O O Hf O O O O O Hf O O O Hf O O O O O O Hf O O Hf Hf Hf O O O O O Hf O O Hf Hf Hf O O Hf O O Hf O O O O Hf Hf O O Hf O Hf O Hf Hf O Hf Hf O O Dy O O O Dy Dy O Dy O", "tags": "1111101001001000110101010100110100111100100110101001001000011110010110111121112112111211121211222122111121221212211111122222212121221122221222221111111111", "positions_angstrom": [[9.079, 4.957, 13.07], [5.779, 6.843, 11.478], [7.383, 9.263, 15.198], [9.909, 3.585, 9.756], [9.783, 5.99, 14.064], [1.683, 9.349, 5.922], [9.183, 6.85, 9.583], [3.358, 4.165, 8.518], [4.925, 0.256, 5.679], [8.162, 7.788, 10.433], [9.61, 0.079, 6.106], [5.833, 0.377, 8.146], [3.131, 1.924, 11.369], [0.012, 7.313, 8.798], [5.95, 8.423, 5.35], [5.747, 9.278, 8.416], [8.809, 2.392, 9.952], [1.471, 1.966, 11.387], [7.364, 8.308, 6.194], [7.503, 2.478, 12.782], [2.105, 6.207, 7.765], [10.306, 4.177, 12.282], [8.967, 1.576, 5.928], [0.219, 3.549, 15.484], [4.511, 8.769, 7.471], [5.317, 8.793, 9.891], [7.072, 8.589, 7.777], [4.584, 9.181, 5.876], [9.608, 1.09, 10.517], [0.563, 10.113, 12.316], [1.116, 0.447, 8.227], [3.564, 0.593, 12.119], [8.209, 4.13, 6.618], [3.106, 8.949, 5.199], [4.957, 8.657, 13.963], [3.338, 2.42, 14.372], [7.73, 2.76, 11.146], [7.962, 5.799, 12.225], [8.014, 2.541, 6.85], [8.266, 6.064, 8.518], [6.518, 8.32, 14.223], [0.682, 6.831, 7.393], [0.907, 7.991, 6.315], [9.765, 5.673, 16.762], [7.37, 7.196, 11.731], [1.533, 2.036, 8.212], [9.88, 4.058, 16.775], [8.243, 2.182, 8.422], [1.665, 4.971, 10.258], [2.145, 10.183, 7.234], [6.48, 2.259, 6.442], [0.58, 0.622, 11.043], [10.131, 0.107, 7.664], [10.202, 5.732, 6.737], [8.246, 1.15, 13.211], [7.892, 6.78, 6.025], [8.597, 5.654, 6.969], [3.987, 2.076, 7.252], [8.492, 9.428, 5.786], [9.91, 6.014, 10.725], [4.502, 3.12, 13.505], [3.85, 6.469, 9.656], [8.097, 3.78, 13.672], [5.31, 1.259, 6.883], [0.48, 10.253, 5.228], [3.595, 1.922, 9.822], [3.064, 2.584, 8.45], [1.25, 10.388, 9.741], [3.496, 7.888, 11.79], [2.675, 5.5, 9.085], [4.539, 7.563, 10.623], [0.164, 4.601, 10.754], [0.02, 8.575, 15.357], [2.072, 9.08, 17.769], [1.845, 10.067, 20.897], [5.206, 1.046, 16.972], [5.184, 2.295, 18.538], [2.888, 10.343, 15.242], [8.844, 10.067, 20.895], [3.586, 10.272, 17.058], [8.771, 6.901, 18.392], [3.596, 9.74, 22.71], [10.223, 8.302, 17.992], [7.04, 1.302, 18.926], [0.182, 0.972, 19.096], [1.841, 2.094, 20.695], [1.646, 2.084, 15.337], [0.075, 6.098, 19.158], [3.593, 6.363, 18.97], [5.344, 4.815, 20.896], [8.998, 10.902, 17.232], [8.845, 4.819, 20.899], [1.582, 7.319, 18.594], [2.456, 3.325, 16.812], [3.594, 2.048, 22.65], [0.093, 7.3, 22.66], [3.596, 0.68, 21.179], [7.332, 8.45, 18.548], [7.095, 7.299, 22.655], [1.846, 4.818, 20.894], [1.714, 1.025, 17.093], [3.554, 0.966, 18.949], [4.967, 8.881, 17.46], [8.969, 1.949, 18.512], [0.097, 4.489, 22.709], [7.083, 5.905, 19.178], [5.344, 8.594, 22.286], [0.094, 0.682, 21.18], [6.37, 5.177, 15.865], [7.093, 4.489, 22.711], [8.403, 3.38, 17.045], [0.094, 9.742, 22.709], [8.842, 2.095, 20.699], [7.305, 6.518, 16.898], [3.52, 4.889, 17.468], [0.2, 0.654, 15.09], [3.537, 3.567, 19.042], [0.295, 9.969, 16.88], [5.693, 7.21, 18.36], [8.844, 8.595, 22.286], [8.846, 7.346, 20.701], [3.596, 7.298, 22.658], [5.344, 3.343, 22.285], [5.342, 2.094, 20.699], [0.094, 2.048, 22.652], [1.854, 2.35, 18.633], [7.093, 9.74, 22.71], [4.813, 6.209, 16.593], [5.342, 7.342, 20.702], [0.081, 3.376, 18.153], [8.845, 3.343, 22.285], [1.844, 8.596, 22.289], [5.929, 2.395, 13.205], [4.881, 4.536, 14.254], [0.095, 5.934, 21.186], [5.346, 10.065, 20.893], [3.595, 5.932, 21.184], [7.095, 2.047, 22.656], [0.641, 6.711, 15.308], [7.095, 5.93, 21.184], [1.843, 7.346, 20.704], [1.845, 3.343, 22.281], [7.096, 0.681, 21.182], [3.594, 4.489, 22.709], [5.433, 3.87, 17.241], [4.231, 6.576, 13.538], [6.397, 6.688, 14.436], [2.244, 7.066, 14.212], [3.757, 3.299, 12.048], [9.351, 10.003, 13.809], [6.919, 10.094, 17.197], [1.91, 6.182, 16.937], [2.808, 9.5, 13.247], [7.482, 8.398, 12.842]]}, "notes_on_the_results": {"known_limit": "Where our DFT code holds a lanthanide's 4f shell in the core, it uses pslibrary's PAW files with an added f projector. That projector was set by agreement with VASP, so a repeat in VASP isn't wholly independent. "}, "run_times": ["melt and quench of 2 cells with the learned potential PET-MAD, 64 runs (154 atoms): 2,453 to 8,651 s each on 4 vCPUs (AMD EPYC, Intel Xeon).", "r²SCAN relaxation in our DFT code, 128 runs (154 atoms): 119 to 1,497 s each on 16 vCPUs (AMD EPYC, Intel Xeon).", "HSE06 single point in our DFT code, 4 runs (154 atoms): 420 to 805 s each on 16 vCPUs (AMD EPYC, Intel Xeon)."]}